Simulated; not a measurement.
{"material": "amorphous Mg₀.₉Ta₀.₁O₀.₇N₀.₃ on InGaAs₂", "family": "amorphous insulators on silicon, germanium and other cubic channels", "design": {"channel": "InGaAs2", "host": "Mg", "guest": "Ta", "share": 0.1, "nitrogen": 0.3}, "what": "one periodic stack of amorphous Mg₀.₉Ta₀.₁O₀.₇N₀.₃ and InGaAs₂(001), with two interfaces", "formula": "Ga24In24Mg82Ta9As40N31O70", "method": "A stack is periodic, with two abrupt interfaces on InGaAs₂(001), and has no native oxide, interlayer, hydrogen or fixed charge. Both of the channel's faces end in Ga and In. The insulator has just enough extra anions to take the electrons of the faces' cut bonds. The channel is an unstrained, ordered cell of eight atoms, and not a random alloy. The insulator was melted and quenched between the faces by the learned potential PET-MAD, with every mass set to 25 u, under restraints that keep the channel whole, its back bonds free of anions, the anions apart and the film unpolarised. Then r²SCAN relaxed it for up to about eight steps at one k-point, with the channel's inner planes held, and lined up the two sides by the potentials at their atoms. The insulator's edges are medians over 6 cells of the glass alone, which PET-MAD quenched and r²SCAN relaxed. They are from PBE0 with 1/ε∞ of exact exchange, in one snapshot of PET-MAD's zero-point and 300 K vibrations. The channel's edges are HSE06's at r²SCAN's lattice, with the valence edge raised as spin–orbit coupling raises r²SCAN's. The code is our DFT code, but for the channel's lattice and spin–orbit shift and the glass's ε∞, which are VASP's.", "check_against_measurements": {"summary": "This method failed its check, against internal photoemission from one group on 12 channels and photoemission from seven groups on silicon. Between channels, a change in the insulator's conduction edge over the channel's valence edge was 0.68 eV off (root mean square), where 0.5 was allowed and predicting no change gives 0.70. A change of insulator was 0.69 eV off for electrons, against 0.64, and 0.87 for holes, against 0.92. Without silica, both were about twice as far off as predicting no change. Against internal photoemission, the conduction edges of insulators other than silica lay 0.5 eV too low on silicon, on average, and 0.5 eV too high on germanium. Barriers for holes were 0.7 eV too high on average, and Al₂O₃'s and HfO₂'s on silicon 0.9 to 2.3 eV too high. Nine of the alloy channels weren't compared, SiGe among them. The channel's gap, which the barrier for electrons subtracts, is unchecked, as are the density, the permittivity and the bonds.", "properties": {}}, "caveats": ["The potential feels no long-range field, and it sets where the ions near the interface end up, and so the interface's dipole. Melting eight pairs again in r²SCAN moved their mean barriers by up to 0.7 eV, and the standard errors leave that out.", "A stack has a gap if r²SCAN gives it over 0.3 eV at its one k-point. The others are averaged in, and the mean is unsound if they are the majority.", "By our own rule, a cell is partly crystallised if its cations' strongest Bragg peak is over half a perfect crystal's. Glassy ones have 0.15 to 0.4 of it, and some lie between.", "The hybrid's gaps of these glasses can miss those of real films by about 2 eV either way. Silica's is 9.9 eV against a measured 8.9 (Afanas'ev and Stesmans, 2000)."], "this_stack": {"electron_barrier_ev": 1.944, "hole_barrier_ev": 1.672, "r2scan_gap_at_one_k_point_ev": 1.239}, "mean_of_all_stacks": {"electron_barrier_ev": 1.885, "hole_barrier_ev": 1.733, "percent_with_a_gap": 90.0}, "partly_crystallised": false, "strongest_bragg_peak_of_the_cations": 0.232, "mean_atom_of_the_channel_faces": {"bonds_to_insulator_anions": 1.938, "bonds_to_insulator_cations": 0.562, "bonds_along_the_face": 0.0, "share_with_under_four_bonds": 0.125}, "largest_force_left_ev_angstrom": 0.176, "quench_ps": 13.8, "structure_from_learned_potential": {"lattice_angstrom": [[11.782, 0.0, 0.0], [0.0, 11.782, 0.0], [0.0, 0.0, 34.368]], "sites_fractional": [["Ga", 0.9574, 0.9464, 0.4224], ["In", 0.2507, 0.2629, 0.4197], ["Ga", 0.9848, 0.5446, 0.4299], ["In", 0.2308, 0.7284, 0.433], ["Ga", 0.4999, 0.0243, 0.4243], ["In", 0.7409, 0.2277, 0.4264], ["Ga", 0.5397, 0.5532, 0.4396], ["In", 0.7528, 0.7565, 0.4206], ["As", 0.1003, 0.3918, 0.3895], ["As", 0.3825, 0.135, 0.3797], ["As", 0.1223, 0.8718, 0.3872], ["As", 0.3905, 0.6268, 0.391], ["As", 0.6182, 0.3863, 0.3923], ["As", 0.8892, 0.1157, 0.3863], ["As", 0.6044, 0.8804, 0.3848], ["As", 0.8804, 0.6306, 0.3778], ["Ga", 0.0017, 0.2511, 0.3434], ["In", 0.2489, 0.9996, 0.3414], ["Ga", 0.006, 0.7545, 0.3408], ["In", 0.253, 0.5018, 0.3446], ["Ga", 0.5069, 0.2621, 0.3428], ["In", 0.7466, 0.9982, 0.3422], ["Ga", 0.4966, 0.7497, 0.3433], ["In", 0.7436, 0.4926, 0.3419], ["As", 0.1151, 0.125, 0.3], ["As", 0.385, 0.375, 0.3], ["As", 0.1151, 0.625, 0.3], ["As", 0.385, 0.875, 0.3], ["As", 0.6151, 0.125, 0.3], ["As", 0.885, 0.375, 0.3], ["As", 0.6151, 0.625, 0.3], ["As", 0.885, 0.875, 0.3], ["Ga", 0.0, 0.0, 0.2571], ["In", 0.25, 0.25, 0.2571], ["Ga", 0.0, 0.5, 0.2571], ["In", 0.25, 0.75, 0.2571], ["Ga", 0.5, 0.0, 0.2571], ["In", 0.75, 0.25, 0.2571], ["Ga", 0.5, 0.5, 0.2571], ["In", 0.75, 0.75, 0.2571], ["As", 0.1151, 0.375, 0.2143], ["As", 0.385, 0.125, 0.2143], ["As", 0.1151, 0.875, 0.2143], ["As", 0.385, 0.625, 0.2143], ["As", 0.6151, 0.375, 0.2143], ["As", 0.885, 0.125, 0.2143], ["As", 0.6151, 0.875, 0.2143], ["As", 0.885, 0.625, 0.2143], ["Ga", 0.0, 0.25, 0.1714], ["In", 0.25, 0.0, 0.1714], ["Ga", 0.0, 0.75, 0.1714], ["In", 0.25, 0.5, 0.1714], ["Ga", 0.5, 0.25, 0.1714], ["In", 0.75, 0.0, 0.1714], ["Ga", 0.5, 0.75, 0.1714], ["In", 0.75, 0.5, 0.1714], ["As", 0.1151, 0.125, 0.1286], ["As", 0.385, 0.375, 0.1286], ["As", 0.1151, 0.625, 0.1286], ["As", 0.385, 0.875, 0.1286], ["As", 0.6151, 0.125, 0.1286], ["As", 0.885, 0.375, 0.1286], ["As", 0.6151, 0.625, 0.1286], ["As", 0.885, 0.875, 0.1286], ["Ga", 0.0008, 0.9996, 0.0861], ["In", 0.2416, 0.2532, 0.0841], ["Ga", 0.9965, 0.5029, 0.0829], ["In", 0.248, 0.7518, 0.0854], ["Ga", 0.4962, 0.0033, 0.0864], ["In", 0.7511, 0.2503, 0.0837], ["Ga", 0.5031, 0.5027, 0.086], ["In", 0.7594, 0.7403, 0.082], ["As", 0.1004, 0.3694, 0.0391], ["As", 0.3702, 0.1146, 0.0409], ["As", 0.1107, 0.875, 0.0411], ["As", 0.3926, 0.6385, 0.0412], ["As", 0.6274, 0.3935, 0.0417], ["As", 0.8807, 0.1092, 0.0413], ["As", 0.6277, 0.8928, 0.0454], ["As", 0.8834, 0.6092, 0.0329], ["Ga", 0.9564, 0.2298, 0.9909], ["In", 0.2382, 0.9795, 0.9904], ["Ga", 0.9756, 0.7795, 0.9957], ["In", 0.2561, 0.4953, 0.0072], ["Ga", 0.4818, 0.2748, 0.0133], ["In", 0.7686, 0.9798, 0.9904], ["Ga", 0.5178, 0.779, 0.0027], ["In", 0.7756, 0.4441, 0.9737], ["Mg", 0.5916, 0.0304, 0.7059], ["Ta", 0.923, 0.2419, 0.5169], ["O", 0.8842, 0.3823, 0.7112], ["Ta", 0.647, 0.1782, 0.6274], ["O", 0.1251, 0.0179, 0.6013], ["Mg", 0.0592, 0.7645, 0.6566], ["Mg", 0.3808, 0.1735, 0.88], ["N", 0.4505, 0.7763, 0.6266], ["O", 0.4482, 0.8671, 0.9636], ["Mg", 0.2838, 0.0283, 0.5806], ["N", 0.154, 0.9868, 0.7815], ["Mg", 0.3319, 0.2638, 0.7565], ["N", 0.8655, 0.3804, 0.5455], ["Ta", 0.9713, 0.7503, 0.4963], ["Mg", 0.273, 0.4722, 0.5788], ["Mg", 0.5769, 0.5884, 0.7085], ["O", 0.7213, 0.9819, 0.8568], ["Ta", 0.1774, 0.6148, 0.7104], ["Mg", 0.1631, 0.4146, 0.7663], ["O", 0.4048, 0.6002, 0.7058], ["Mg", 0.3617, 0.9185, 0.9095], ["O", 0.7855, 0.2795, 0.7927], ["Mg", 0.3172, 0.9823, 0.7265], ["N", 0.735, 0.7899, 0.6231], ["Mg", 0.2014, 0.2783, 0.5193], ["O", 0.6699, 0.0446, 0.9455], ["N", 0.8089, 0.8243, 0.729], ["O", 0.408, 0.9819, 0.4642], ["Mg", 0.4782, 0.3581, 0.8225], ["Mg", 0.7497, 0.3189, 0.8484], ["O", 0.0514, 0.3163, 0.4955], ["Ta", 0.8401, 0.096, 0.8715], ["Mg", 0.9744, 0.7965, 0.7314], ["Mg", 0.0548, 0.248, 0.8406], ["O", 0.3338, 0.3511, 0.5469], ["Mg", 0.9906, 0.4854, 0.6822], ["O", 0.9105, 0.0648, 0.8222], ["Mg", 0.5307, 0.3093, 0.7081], ["O", 0.3064, 0.251, 0.4744], ["Mg", 0.9486, 0.1034, 0.6071], ["O", 0.1814, 0.5158, 0.9496], ["Mg", 0.8778, 0.8073, 0.5847], ["O", 0.3087, 0.753, 0.8991], ["O", 0.4327, 0.6519, 0.8088], ["Mg", 0.3455, 0.454, 0.6813], ["Mg", 0.8697, 0.986, 0.7053], ["Mg", 0.0253, 0.5822, 0.9459], ["N", 0.7965, 0.7415, 0.8898], ["Mg", 0.5097, 0.9296, 0.6377], ["N", 0.2129, 0.6172, 0.7668], ["Mg", 0.927, 0.3115, 0.7621], ["O", 0.9023, 0.5094, 0.4725], ["O", 0.9689, 0.7064, 0.6141], ["O", 0.4427, 0.5616, 0.9205], ["Mg", 0.6648, 0.8681, 0.7636], ["O", 0.7199, 0.9702, 0.6749], ["N", 0.0713, 0.8538, 0.515], ["Mg", 0.8183, 0.5727, 0.8771], ["N", 0.8316, 0.2788, 0.9629], ["O", 0.8333, 0.7794, 0.5286], ["Mg", 0.3579, 0.0976, 0.5031], ["O", 0.8751, 0.9731, 0.5808], ["Mg", 0.8064, 0.627, 0.6296], ["Mg", 0.678, 0.2213, 0.944], ["Mg", 0.7547, 0.4215, 0.5895], ["N", 0.5427, 0.8071, 0.8782], ["Mg", 0.3005, 0.5503, 0.8125], ["N", 0.2169, 0.1616, 0.8482], ["N", 0.8823, 0.8451, 0.454], ["O", 0.3082, 0.8192, 0.7356], ["Mg", 0.1617, 0.1929, 0.5999], ["O", 0.9221, 0.0241, 0.9079], ["Mg", 0.9254, 0.8505, 0.9146], ["O", 0.4301, 0.3423, 0.8768], ["Mg", 0.3693, 0.1418, 0.6681], ["O", 0.0396, 0.3704, 0.8014], ["Mg", 0.4814, 0.7252, 0.9255], ["Mg", 0.5202, 0.5187, 0.9705], ["N", 0.879, 0.5102, 0.9277], ["N", 0.6462, 0.0405, 0.7626], ["O", 0.2169, 0.1197, 0.5368], ["N", 0.8501, 0.8379, 0.9695], ["Ta", 0.2712, 0.043, 0.8132], ["O", 0.5961, 0.6774, 0.9681], ["O", 0.1065, 0.433, 0.5749], ["O", 0.2201, 0.0864, 0.6956], ["Mg", 0.3339, 0.6461, 0.6251], ["Mg", 0.0171, 0.5691, 0.5907], ["O", 0.0291, 0.6276, 0.5329], ["O", 0.741, 0.6264, 0.6849], ["N", 0.5287, 0.7635, 0.5365], ["O", 0.9019, 0.2491, 0.8674], ["N", 0.2998, 0.6419, 0.5652], ["Mg", 0.3817, 0.6814, 0.7557], ["Mg", 0.1846, 0.7082, 0.5298], ["Mg", 0.9131, 0.2324, 0.6822], ["Ta", 0.5297, 0.1334, 0.7861], ["O", 0.2244, 0.7077, 0.6638], ["N", 0.0537, 0.2161, 0.6465], ["Mg", 0.094, 0.1086, 0.7424], ["O", 0.6146, 0.4081, 0.9397], ["O", 0.5733, 0.1785, 0.6771], ["Mg", 0.1078, 0.033, 0.6597], ["O", 0.5952, 0.4379, 0.6809], ["N", 0.2094, 0.9742, 0.9323], ["O", 0.3836, 0.9467, 0.5467], ["O", 0.2218, 0.5254, 0.86], ["O", 0.4495, 0.0541, 0.9091], ["O", 0.3074, 0.7291, 0.487], ["Mg", 0.0243, 0.9407, 0.819], ["N", 0.775, 0.2538, 0.4856], ["O", 0.0889, 0.3594, 0.8846], ["Mg", 0.8072, 0.1178, 0.7756], ["O", 0.5108, 0.1416, 0.84], ["Mg", 0.403, 0.7789, 0.6861], ["O", 0.0727, 0.6601, 0.4544], ["O", 0.0126, 0.8001, 0.7866], ["O", 0.3644, 0.2931, 0.6977], ["Mg", 0.6376, 0.1331, 0.4983], ["Mg", 0.4315, 0.3374, 0.5007], ["Mg", 0.0591, 0.4816, 0.8455], ["Mg", 0.5948, 0.0565, 0.8853], ["N", 0.8874, 0.4688, 0.6307], ["Mg", 0.5966, 0.6054, 0.8097], ["Mg", 0.4218, 0.6218, 0.52], ["Mg", 0.6748, 0.397, 0.7798], ["N", 0.5966, 0.042, 0.6022], ["O", 0.0064, 0.2022, 0.5666], ["Mg", 0.5491, 0.4627, 0.8902], ["Mg", 0.764, 0.4578, 0.6812], ["Mg", 0.1626, 0.3533, 0.9376], ["O", 0.6581, 0.5486, 0.7576], ["Ta", 0.6899, 0.8184, 0.8575], ["Mg", 0.6721, 0.7773, 0.5071], ["N", 0.0229, 0.6533, 0.7038], ["O", 0.1654, 0.2588, 0.7463], ["Mg", 0.1795, 0.8015, 0.7748], ["N", 0.922, 0.1334, 0.7314], ["N", 0.6981, 0.7514, 0.8061], ["O", 0.3175, 0.3863, 0.7996], ["O", 0.3766, 0.4817, 0.6265], ["Mg", 0.4132, 0.8531, 0.498], ["Mg", 0.1631, 0.1309, 0.9167], ["Ta", 0.7114, 0.7928, 0.6844], ["N", 0.6005, 0.3069, 0.599], ["Mg", 0.7542, 0.7089, 0.9483], ["O", 0.9416, 0.0789, 0.5075], ["Mg", 0.8348, 0.9607, 0.5224], ["O", 0.0343, 0.8438, 0.8676], ["O", 0.0598, 0.2291, 0.9502], ["N", 0.5334, 0.2882, 0.7676], ["N", 0.1688, 0.4581, 0.696], ["O", 0.0128, 0.9099, 0.6834], ["Mg", 0.4273, 0.318, 0.9368], ["Mg", 0.5959, 0.7114, 0.596], ["Mg", 0.3899, 0.7912, 0.5727], ["O", 0.0499, 0.7442, 0.9458], ["Mg", 0.5553, 0.9545, 0.5522], ["O", 0.4929, 0.187, 0.5218], ["Mg", 0.154, 0.8242, 0.9085], ["O", 0.8091, 0.1686, 0.6339], ["Mg", 0.4014, 0.7702, 0.8483], ["Mg", 0.7472, 0.9603, 0.6179], ["O", 0.7036, 0.1896, 0.8846], ["Mg", 0.4424, 0.2443, 0.5751], ["O", 0.3993, 0.3975, 0.9865], ["Mg", 0.7795, 0.4243, 0.4958], ["O", 0.5204, 0.2064, 0.9665], ["O", 0.6087, 0.1191, 0.4421], ["Mg", 0.258, 0.3543, 0.8633], ["O", 0.325, 0.9159, 0.8407], ["Mg", 0.2828, 0.5882, 0.9082], ["Mg", 0.0066, 0.468, 0.5199], ["O", 0.3328, 0.1615, 0.6115], ["Mg", 0.0739, 0.0222, 0.5409], ["O", 0.6485, 0.6585, 0.4584], ["N", 0.377, 0.0916, 0.7703], ["Mg", 0.7749, 0.668, 0.7591], ["N", 0.5714, 0.7882, 0.7114], ["O", 0.6604, 0.5566, 0.6012], ["O", 0.9306, 0.5741, 0.8378], ["O", 0.2812, 0.2541, 0.9207], ["Mg", 0.5436, 0.4567, 0.6251], ["Mg", 0.1733, 0.2743, 0.6895], ["O", 0.673, 0.9704, 0.5132], ["Mg", 0.5095, 0.037, 0.9616], ["Mg", 0.9609, 0.7289, 0.835], ["Mg", 0.9821, 0.343, 0.6021], ["Mg", 0.9387, 0.3328, 0.9167], ["N", 0.6347, 0.452, 0.8383], ["O", 0.4376, 0.9912, 0.6841], ["O", 0.4792, 0.4927, 0.4845]]}, "structure_after_r2scan": {"lattice_angstrom": [[11.782, 0.0, 0.0], [0.0, 11.782, 0.0], [0.0, 0.0, 34.368]], "sites_fractional": [["Ga", 0.9604, 0.9432, 0.426], ["In", 0.2528, 0.2583, 0.4219], ["Ga", 0.989, 0.5385, 0.4307], ["In", 0.2363, 0.7259, 0.4353], ["Ga", 0.5021, 0.0195, 0.4256], ["In", 0.7431, 0.2213, 0.4279], ["Ga", 0.5454, 0.5474, 0.4413], ["In", 0.7572, 0.7545, 0.4227], ["As", 0.1028, 0.387, 0.3905], ["As", 0.3843, 0.132, 0.3808], ["As", 0.1236, 0.8681, 0.389], ["As", 0.3948, 0.6254, 0.3921], ["As", 0.62, 0.3815, 0.3933], ["As", 0.8925, 0.1115, 0.3874], ["As", 0.6076, 0.8764, 0.3859], ["As", 0.8827, 0.6282, 0.3791], ["Ga", 0.001, 0.2491, 0.3438], ["In", 0.2477, 0.9982, 0.3426], ["Ga", 0.0056, 0.7539, 0.3418], ["In", 0.2543, 0.5017, 0.3457], ["Ga", 0.5065, 0.2608, 0.3434], ["In", 0.7475, 0.9977, 0.3431], ["Ga", 0.4974, 0.7488, 0.3437], ["In", 0.7439, 0.4925, 0.3429], ["As", 0.1151, 0.125, 0.3], ["As", 0.385, 0.375, 0.3], ["As", 0.1151, 0.625, 0.3], ["As", 0.385, 0.875, 0.3], ["As", 0.6151, 0.125, 0.3], ["As", 0.885, 0.375, 0.3], ["As", 0.6151, 0.625, 0.3], ["As", 0.885, 0.875, 0.3], ["Ga", 0.0, 0.0, 0.2571], ["In", 0.25, 0.25, 0.2571], ["Ga", 0.0, 0.5, 0.2571], ["In", 0.25, 0.75, 0.2571], ["Ga", 0.5, 0.0, 0.2571], ["In", 0.75, 0.25, 0.2571], ["Ga", 0.5, 0.5, 0.2571], ["In", 0.75, 0.75, 0.2571], ["As", 0.1151, 0.375, 0.2143], ["As", 0.385, 0.125, 0.2143], ["As", 0.1151, 0.875, 0.2143], ["As", 0.385, 0.625, 0.2143], ["As", 0.6151, 0.375, 0.2143], ["As", 0.885, 0.125, 0.2143], ["As", 0.6151, 0.875, 0.2143], ["As", 0.885, 0.625, 0.2143], ["Ga", 0.0, 0.25, 0.1714], ["In", 0.25, 0.0, 0.1714], ["Ga", 0.0, 0.75, 0.1714], ["In", 0.25, 0.5, 0.1714], ["Ga", 0.5, 0.25, 0.1714], ["In", 0.75, 0.0, 0.1714], ["Ga", 0.5, 0.75, 0.1714], ["In", 0.75, 0.5, 0.1714], ["As", 0.1151, 0.125, 0.1286], ["As", 0.385, 0.375, 0.1286], ["As", 0.1151, 0.625, 0.1286], ["As", 0.385, 0.875, 0.1286], ["As", 0.6151, 0.125, 0.1286], ["As", 0.885, 0.375, 0.1286], ["As", 0.6151, 0.625, 0.1286], ["As", 0.885, 0.875, 0.1286], ["Ga", 0.0041, 0.9973, 0.0857], ["In", 0.2459, 0.2485, 0.0838], ["Ga", 0.997, 0.4994, 0.0822], ["In", 0.2438, 0.7542, 0.0862], ["Ga", 0.4966, 0.0043, 0.0866], ["In", 0.7491, 0.2523, 0.0841], ["Ga", 0.5045, 0.4988, 0.0863], ["In", 0.7582, 0.7393, 0.082], ["As", 0.1033, 0.3663, 0.0393], ["As", 0.3748, 0.1127, 0.0405], ["As", 0.1127, 0.8732, 0.0403], ["As", 0.385, 0.6332, 0.0446], ["As", 0.6322, 0.3982, 0.0423], ["As", 0.885, 0.1142, 0.0437], ["As", 0.6291, 0.8925, 0.047], ["As", 0.8812, 0.6058, 0.0322], ["Ga", 0.965, 0.2386, 0.9946], ["In", 0.2604, 0.9556, 0.9897], ["Ga", 0.9766, 0.7696, 0.9965], ["In", 0.2581, 0.4916, 0.0054], ["Ga", 0.4883, 0.2761, 0.0153], ["In", 0.7783, 0.9828, 0.9941], ["Ga", 0.5036, 0.7764, 0.0098], ["In", 0.7991, 0.4547, 0.9634], ["Mg", 0.6122, 0.0207, 0.7087], ["Ta", 0.9326, 0.2288, 0.518], ["O", 0.8925, 0.3615, 0.7122], ["Ta", 0.6609, 0.1657, 0.6297], ["O", 0.1341, 0.005, 0.6029], ["Mg", 0.0701, 0.7459, 0.6578], ["Mg", 0.3801, 0.1645, 0.8836], ["N", 0.4595, 0.763, 0.6297], ["O", 0.4282, 0.8714, 0.9739], ["Mg", 0.292, 0.0172, 0.5817], ["N", 0.1544, 0.973, 0.7863], ["Mg", 0.3417, 0.2495, 0.7578], ["N", 0.8751, 0.3665, 0.5467], ["Ta", 0.9797, 0.7393, 0.4979], ["Mg", 0.2828, 0.4594, 0.5809], ["Mg", 0.5953, 0.5748, 0.7144], ["O", 0.7187, 0.9685, 0.8634], ["Ta", 0.1843, 0.5952, 0.7119], ["Mg", 0.1594, 0.3898, 0.7667], ["O", 0.4175, 0.5829, 0.7111], ["Mg", 0.3658, 0.9147, 0.9058], ["O", 0.7841, 0.2588, 0.7958], ["Mg", 0.3416, 0.9738, 0.727], ["N", 0.7467, 0.7761, 0.627], ["Mg", 0.211, 0.2697, 0.5219], ["O", 0.6711, 0.0424, 0.9513], ["N", 0.8178, 0.8036, 0.7357], ["O", 0.4139, 0.972, 0.4659], ["Mg", 0.4792, 0.3459, 0.825], ["Mg", 0.7499, 0.3038, 0.8512], ["O", 0.0606, 0.3034, 0.4966], ["Ta", 0.8455, 0.0762, 0.873], ["Mg", 0.9785, 0.7635, 0.7324], ["Mg", 0.0621, 0.2238, 0.8392], ["O", 0.346, 0.3409, 0.5489], ["Mg", 0.001, 0.4616, 0.6828], ["O", 0.9074, 0.0346, 0.8239], ["Mg", 0.5413, 0.2942, 0.7103], ["O", 0.3136, 0.2442, 0.4761], ["Mg", 0.9608, 0.0862, 0.6088], ["O", 0.1873, 0.5028, 0.9475], ["Mg", 0.8857, 0.793, 0.5867], ["O", 0.3081, 0.7398, 0.9017], ["O", 0.429, 0.6342, 0.8135], ["Mg", 0.3579, 0.4389, 0.6847], ["Mg", 0.8843, 0.9634, 0.7101], ["Mg", 0.0365, 0.5719, 0.9381], ["N", 0.779, 0.7281, 0.8992], ["Mg", 0.5231, 0.9143, 0.6414], ["N", 0.2156, 0.6198, 0.7673], ["Mg", 0.923, 0.2884, 0.7629], ["O", 0.9085, 0.4995, 0.4735], ["O", 0.9809, 0.6916, 0.6148], ["O", 0.4377, 0.5498, 0.922], ["Mg", 0.6686, 0.8425, 0.7668], ["O", 0.7385, 0.952, 0.6796], ["N", 0.08, 0.8406, 0.5173], ["Mg", 0.8251, 0.5805, 0.8746], ["N", 0.8386, 0.2829, 0.9663], ["O", 0.8416, 0.7653, 0.5305], ["Mg", 0.366, 0.0886, 0.5044], ["O", 0.8841, 0.9587, 0.5825], ["Mg", 0.8166, 0.6121, 0.6314], ["Mg", 0.6878, 0.2188, 0.9476], ["Mg", 0.7629, 0.4081, 0.5908], ["N", 0.5325, 0.808, 0.8866], ["Mg", 0.2853, 0.5451, 0.8135], ["N", 0.2267, 0.1513, 0.8494], ["N", 0.8871, 0.8384, 0.4571], ["O", 0.3297, 0.814, 0.7375], ["Mg", 0.1707, 0.1816, 0.6018], ["O", 0.9292, 0.003, 0.9088], ["Mg", 0.9247, 0.8278, 0.915], ["O", 0.4181, 0.3396, 0.8791], ["Mg", 0.3778, 0.1281, 0.6683], ["O", 0.0342, 0.3513, 0.8023], ["Mg", 0.4623, 0.7158, 0.9299], ["Mg", 0.5267, 0.5153, 0.9714], ["N", 0.9122, 0.4815, 0.9131], ["N", 0.6484, 0.022, 0.7675], ["O", 0.2245, 0.1096, 0.5384], ["N", 0.8516, 0.8369, 0.9731], ["Ta", 0.2756, 0.0297, 0.8155], ["O", 0.5769, 0.6807, 0.9729], ["O", 0.1172, 0.4154, 0.5767], ["O", 0.2331, 0.0688, 0.6972], ["Mg", 0.3439, 0.6326, 0.6268], ["Mg", 0.0257, 0.5527, 0.5914], ["O", 0.038, 0.6136, 0.5341], ["O", 0.7501, 0.6083, 0.6854], ["N", 0.5378, 0.752, 0.5395], ["O", 0.9137, 0.2258, 0.8676], ["N", 0.3081, 0.63, 0.5678], ["Mg", 0.388, 0.6706, 0.7589], ["Mg", 0.193, 0.6963, 0.5319], ["Mg", 0.9214, 0.2113, 0.684], ["Ta", 0.5357, 0.122, 0.7895], ["O", 0.2353, 0.6876, 0.6666], ["N", 0.0644, 0.2007, 0.6492], ["Mg", 0.101, 0.0878, 0.7447], ["O", 0.6333, 0.4235, 0.94], ["O", 0.6032, 0.1697, 0.6812], ["Mg", 0.12, 0.0152, 0.6615], ["O", 0.6045, 0.4253, 0.685], ["N", 0.2141, 0.9597, 0.9327], ["O", 0.3933, 0.9353, 0.5489], ["O", 0.1744, 0.5571, 0.8562], ["O", 0.454, 0.0491, 0.9128], ["O", 0.3147, 0.7195, 0.4891], ["Mg", 0.0194, 0.9086, 0.8198], ["N", 0.7838, 0.2405, 0.487], ["O", 0.1045, 0.3404, 0.8819], ["Mg", 0.8091, 0.0953, 0.7782], ["O", 0.5183, 0.1419, 0.8436], ["Mg", 0.4199, 0.7557, 0.6891], ["O", 0.0784, 0.6523, 0.4553], ["O", 0.0305, 0.7757, 0.7857], ["O", 0.3759, 0.2754, 0.6992], ["Mg", 0.6453, 0.1209, 0.4996], ["Mg", 0.4409, 0.3277, 0.502], ["Mg", 0.0263, 0.4567, 0.8487], ["Mg", 0.5989, 0.0565, 0.8892], ["N", 0.8968, 0.4532, 0.6319], ["Mg", 0.5941, 0.5879, 0.8117], ["Mg", 0.4307, 0.6116, 0.5222], ["Mg", 0.6769, 0.382, 0.7823], ["N", 0.6084, 0.0277, 0.6062], ["O", 0.0117, 0.1872, 0.568], ["Mg", 0.5498, 0.4574, 0.8914], ["Mg", 0.7741, 0.4418, 0.6825], ["Mg", 0.1678, 0.3405, 0.9354], ["O", 0.6796, 0.5384, 0.7638], ["Ta", 0.6793, 0.8072, 0.8648], ["Mg", 0.6797, 0.7645, 0.5091], ["N", 0.0307, 0.6288, 0.7027], ["O", 0.1767, 0.2344, 0.7499], ["Mg", 0.1898, 0.8027, 0.7694], ["N", 0.9285, 0.1152, 0.7351], ["N", 0.6854, 0.7369, 0.8147], ["O", 0.311, 0.3795, 0.8032], ["O", 0.3857, 0.4688, 0.6297], ["Mg", 0.4228, 0.843, 0.4999], ["Mg", 0.1642, 0.1157, 0.9223], ["Ta", 0.7257, 0.7721, 0.6892], ["N", 0.6103, 0.2946, 0.6021], ["Mg", 0.7246, 0.7375, 0.9546], ["O", 0.9506, 0.0655, 0.508], ["Mg", 0.8423, 0.9483, 0.524], ["O", 0.0403, 0.8104, 0.868], ["O", 0.0614, 0.2224, 0.9517], ["N", 0.5326, 0.2761, 0.7699], ["N", 0.1806, 0.4348, 0.7022], ["O", 0.027, 0.8894, 0.6868], ["Mg", 0.4198, 0.3144, 0.9393], ["Mg", 0.6076, 0.699, 0.599], ["Mg", 0.4004, 0.7798, 0.5753], ["O", 0.0481, 0.732, 0.9475], ["Mg", 0.5656, 0.9437, 0.5552], ["O", 0.5017, 0.1767, 0.5234], ["Mg", 0.156, 0.8132, 0.9104], ["O", 0.8226, 0.1535, 0.6349], ["Mg", 0.4051, 0.7588, 0.8508], ["Mg", 0.7603, 0.9462, 0.6222], ["O", 0.7155, 0.1801, 0.8893], ["Mg", 0.4539, 0.2338, 0.5768], ["O", 0.405, 0.398, 0.9888], ["Mg", 0.7877, 0.411, 0.4969], ["O", 0.5279, 0.2135, 0.9675], ["O", 0.6105, 0.114, 0.4439], ["Mg", 0.2556, 0.3308, 0.8567], ["O", 0.3337, 0.9078, 0.8451], ["Mg", 0.2781, 0.5764, 0.9047], ["Mg", 0.0135, 0.4557, 0.5198], ["O", 0.3413, 0.1499, 0.6126], ["Mg", 0.0823, 0.0099, 0.5419], ["O", 0.6534, 0.654, 0.46], ["N", 0.3842, 0.0775, 0.7741], ["Mg", 0.8107, 0.6451, 0.7841], ["N", 0.5839, 0.7687, 0.715], ["O", 0.6688, 0.5427, 0.6034], ["O", 0.9184, 0.5781, 0.8275], ["O", 0.285, 0.2316, 0.9276], ["Mg", 0.5536, 0.4439, 0.6287], ["Mg", 0.1837, 0.2538, 0.6925], ["O", 0.6805, 0.9594, 0.5152], ["Mg", 0.5094, 0.041, 0.9653], ["Mg", 0.0544, 0.6784, 0.8311], ["Mg", 0.9882, 0.3274, 0.6031], ["Mg", 0.9484, 0.3071, 0.9163], ["N", 0.6319, 0.4345, 0.8401], ["O", 0.4589, 0.9887, 0.6864], ["O", 0.488, 0.4843, 0.4862]]}, "definitions": "The barrier for holes is the channel's valence edge less the insulator's, and that for electrons is the insulator's conduction edge less the channel's. By our own rule, the glass's valence edge passes over one filled level for every 20 anions, which in oxides usually puts it 0.2 to 0.7 eV under the highest, and with nitrogen can put it further. Its conduction edge passes over up to as many empty levels that are spread over fewer than ten atoms.", "run_times": ["r²SCAN and HSE06 on the channel's crystal in our DFT code (8 atoms): 279 s on 16 vCPUs (AMD EPYC).", "melt, quench and vibrations of the glass with PET-MAD, 6 runs (140 atoms): 1,659 to 4,506 s each on 4 vCPUs (AMD EPYC, Intel Xeon).", "r²SCAN relaxation of the glass in our DFT code, 6 runs (140 atoms): 149 to 463 s each on 16 vCPUs (AMD EPYC, Intel Xeon).", "levels of the glass in our DFT code, once with HSE06 and twice with dielectric-dependent PBE0, 6 runs (140 atoms): 396 to 1,969 s each on 16 vCPUs (AMD EPYC, Intel Xeon).", "melt and quench of the insulator on the channel with PET-MAD, 10 runs (280 atoms): 936 to 1,945 s each on 16 vCPUs (AMD EPYC, Intel Xeon).", "r²SCAN relaxation of the stack in our DFT code, 10 runs (280 atoms): 390 to 1,287 s each on 16 vCPUs (AMD EPYC, Intel Xeon)."]}